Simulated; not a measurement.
{"material": "amorphous As₄₃Se₅₇", "nominal_atomic_percent": {"As": 43.0, "Se": 57.0}, "how_its_cells_were_made": "A learned potential (a NEP) cooled 6 melts of about 100 atoms (starting temperature 1200 K) at 0.7 K/ps, under 0.3 GPa, and another, PET-MAD, annealed them. VASP, in r²SCAN+rVV10 without spin, then relaxed each glass's atoms and volume at 0 K. The melts were cooled under a load, which was chosen to bring six trial glasses near their measured densities. So fast a quench leaves more disorder than a real glass has, and the composition may really crystallise or unmix.", "cell": "Number 5 of 6. One cell's values scatter about the glass's.", "atoms_in_the_cell": {"As": 42, "Se": 56}, "structure": {"method": "A learned potential's quench, last relaxed in r²SCAN+rVV10 by our DFT code.", "cubic_cell_side_angstrom": 14.171, "positions_angstrom": {"As": [[1.94, 6.85, 8.72], [5.69, 7.2, 3.0], [8.02, 6.07, 0.66], [9.51, 7.78, 5.6], [9.44, 0.02, 7.64], [4.46, 12.78, 4.23], [9.15, 1.64, 10.16], [11.5, 8.44, 8.65], [5.35, 12.2, 7.43], [0.3, 12.29, 3.94], [9.39, 0.28, 2.26], [14.1, 5.53, 11.9], [3.34, 9.86, 12.09], [11.59, 6.49, 0.89], [2.67, 8.23, 1.4], [7.99, 12.2, 0.12], [3.32, 3.59, 8.31], [11.72, 3.56, 10.48], [0.16, 1.92, 4.14], [13.58, 5.15, 1.48], [8.24, 2.27, 5.29], [13.65, 8.88, 3.0], [0.9, 12.91, 12.59], [7.13, 9.24, 7.41], [5.81, 10.1, 12.7], [7.13, 3.08, 12.87], [2.45, 8.07, 4.82], [13.56, 10.77, 10.99], [3.78, 1.98, 3.04], [5.25, 6.12, 6.89], [12.32, 0.19, 6.03], [11.38, 3.62, 5.91], [9.17, 9.48, 13.43], [2.8, 5.55, 6.78], [4.57, 3.92, 4.46], [2.32, 14.01, 8.25], [8.21, 12.13, 10.79], [11.65, 9.6, 14.04], [11.72, 12.46, 11.41], [3.98, 0.2, 12.42], [4.07, 7.77, 9.68], [3.81, 3.62, 13.27]], "Se": [[10.55, 2.09, 12.05], [13.32, 0.11, 11.68], [0.31, 3.23, 12.6], [1.95, 4.77, 9.91], [4.9, 8.5, 6.69], [8.39, 7.2, 7.68], [2.39, 6.32, 3.25], [5.49, 5.86, 9.3], [9.44, 10.05, 11.1], [5.61, 11.84, 0.19], [2.37, 10.45, 14.13], [6.55, 12.94, 5.5], [3.13, 0.55, 4.83], [6.86, 1.74, 10.87], [12.95, 3.14, 0.18], [6.02, 4.77, 2.78], [3.32, 7.43, 11.96], [0.16, 8.68, 5.3], [1.62, 2.89, 2.46], [9.29, 4.44, 5.05], [6.05, 2.8, 6.06], [3.49, 2.27, 11.27], [11.72, 0.28, 8.4], [12.28, 3.17, 3.66], [11.59, 7.62, 3.09], [2.53, 13.04, 10.76], [13.47, 9.89, 8.76], [5.42, 2.01, 0.07], [3.41, 11.6, 6.05], [2.15, 0.3, 14.02], [8.49, 12.19, 2.48], [0.62, 6.41, 14.01], [11.29, 9.22, 6.44], [13.87, 12.57, 6.28], [11.68, 5.57, 11.85], [10.22, 13.29, 5.47], [5.64, 4.96, 12.5], [4.65, 0.23, 8.31], [1.44, 1.99, 7.91], [8.45, 0.44, 0.02], [5.95, 11.34, 10.63], [7.99, 7.77, 2.39], [12.49, 6.13, 8.39], [4.94, 7.64, 0.77], [9.65, 3.83, 9.23], [9.97, 4.83, 1.35], [12.65, 8.82, 12.0], [3.05, 9.79, 3.19], [8.71, 11.99, 8.41], [13.41, 0.04, 2.91], [11.81, 11.98, 13.78], [7.6, 1.7, 3.04], [12.55, 11.03, 3.15], [8.75, 7.19, 12.82], [7.99, 9.62, 5.17], [12.67, 5.66, 6.1]]}}, "density": {"method": "The volume that VASP's r²SCAN+rVV10 gave after the learned potential's quench.", "known_error": "It was about 4% under the measured density in 32 chalcogenide glasses and films.", "g_per_cm3": 4.42}, "thermal_conductivity": {"method": "Calculated by the harmonic theory of Allen and Feldman, in r²SCAN+rVV10 without spin, by our plane-wave PAW DFT code. That relaxed the cell's atoms again at its volume, to 0.003 eV/Å, and found its force constants by perturbation theory, at 300 eV and Γ. They were interpolated to 4×4×4 wavevectors, with the long-ranged forces of the Born charges. A mode's diffusivity sums its couplings to the others by the heat flux, and we gave that sum's delta function a Gaussian's standard deviation of 0.4 meV, which is four spacings of the lower half of the modes. The modes have Bose–Einstein statistics, and the structure is frozen at every temperature. Anharmonicity, the long free paths of sound waves, any electrons' heat and a film's interfaces are left out.", "known_error": "It usually reads low, and it failed its check on changes. For about 35 chalcogenide glasses and films at room temperature, it gave a median of about 0.75 of the measured value, and 0.6 to 1.15 for eight in ten. Most bulk selenides read about 0.7, as did Ge₂Sb₂Te₅, the best-measured film, while one laboratory's films and two Te-rich glasses mostly read high. It followed the changes among bulk Ge–Ga–Se glasses, but among like tellurides it did worse than assuming none. Other temperatures are unchecked, and many such glasses soften or crystallise below 600 K.", "cautions": ["Some of these results are doubtful; see the notes after them."], "at_300_k_w_per_m_k": 0.152, "along_x_y_and_z_at_300_k_w_per_m_k": [0.154, 0.162, 0.141], "by_temperature_w_per_m_k": {"100 K": 0.136, "150 K": 0.145, "200 K": 0.149, "250 K": 0.151, "300 K": 0.152, "400 K": 0.154, "500 K": 0.154, "600 K": 0.154}, "notes_on_the_results": {"cautions": ["In this cell, some interpolated modes away from Γ are imaginary, and are left out."]}}, "dielectric_response": {"method": "Perturbation theory in r²SCAN+rVV10 by our DFT code, on one shifted k-point, with the ions' part from the harmonic modes at Γ. One soft mode can dominate that part in a cell.", "known_error": "These weren't checked against measurements, and defect levels in a quenched cell's gap can inflate them. In 99 chalcogenide cells the electronic constant was a median 6% above that of a method in VASP, and the static one 9%. In this cell, the program warned that the k-points may be too few for this response.", "electronic_dielectric_constant": 8.8, "static_dielectric_constant": 12.6, "mean_born_charges_e": {"As": 1.57, "Se": -1.18}}, "run_times": ["r²SCAN+rVV10 relaxation, perturbation theory with a field and Allen–Feldman sums in our DFT code (98 atoms): 1,064 s on 16 vCPUs (AMD EPYC)."]}